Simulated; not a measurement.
{"formula": "CuAs2O6", "space_group": "P4_2/mnm", "property": "magnetic ground state among collinear orders", "method": {"name": "r²SCAN+U (U = 3 eV on Cu)", "program": "dft", "known_error": "It can choose the wrong order, or give one to a crystal that really has none, and on three antiferromagnets of divalent Cu in our tests, r²SCAN with a U made the strongest coupling 1.3 to 1.9 times the measured one. Its competing phases and elements may have used any of our builds. Put on one zero, their energies agreed within 0.13 meV per atom in nine of ten, but about one magnetic run in fifty ended in another state."}, "notes": ["The moments are spins alone, and a site's is that within a sphere whose radius is about 0.4 of its atom's shortest bond.", "A label such as O1 counts that element's sites, in the structure's order.", "In our tests on ten oxides and oxychlorides of divalent Cu, the gap in r²SCAN with a U missed measured ones by 0.4 eV on average, and was from 1.0 too narrow to 0.4 too wide."], "caution": "Some of these results are doubtful; see the notes after them.", "structure": {"cell": {"a": 4.391, "c": 8.757}, "sites": [["Cu", "2a", 0, 0, 0], ["As", "4e", 0, 0, 0.3314], ["O", "4f", 0.3152, 0.3152, 0], ["O", "8j", 0.2942, 0.2942, 0.3205]], "relaxed_in": "r²SCAN+U (U = 3 eV on Cu)", "starting_structure": "a guess, made by putting other elements into another crystal's structure, and relaxing or resizing it with learned potentials"}, "values": {"magnetic_order": "antiferromagnetic", "kind_of_order_is_decided_in_this_method": true, "net_moment_μB_per_formula_unit": 0.0, "site_moments_μB": {"Cu": [0.76, -0.76], "O1": [0.04, -0.04]}, "list_of_orders": [{"order": "the ground state's order (spins opposed in half of the Cu–Cu pairs at 4.39 Å and half at 5.37 Å)", "energy_meV_per_magnetic_atom": -21}, {"order": "parallel spins", "energy_meV_per_magnetic_atom": 0}, {"order": "spins opposed in none of the Cu–Cu pairs at 4.39 Å and half at 5.37 Å", "energy_meV_per_magnetic_atom": 0.2}, {"order": "spins opposed in all of the Cu–Cu pairs at 4.39 Å and half at 5.37 Å", "energy_meV_per_magnetic_atom": 0.4}]}, "ground_state": {"method": "r²SCAN+U", "program": "dft", "energy_above_hull_meV_per_atom": 101}, "notes_on_the_results": {"notes": ["By their coarse meshes of k-points, the list's energies can be several meV off.", "The crystal lies 101 meV per atom above another structure of this formula, one from Alexandria in space group C2/m.", "Spins are opposed in half of the Cu–Cu pairs at 4.39 Å and in half at 5.37 Å. The spins form (100) layers 2.2 Å apart, two up and two down.", "This is the lowest state found from six collinear starts. The list's distances and energies, per Cu, are from rougher runs with fewer k-points, on the structure relaxed from parallel spins. With the full k-points, and relaxed only where that promised a gain, this state lies 21 meV per Cu below parallel spins. Relaxing this order promised next to no gain, so its structure is the one to which the parallel start relaxed. The list leaves out further states, from +0.5 up.", "The electrons with a U may settle in several states, and this is the lowest that a search found in this cell. A run that starts from free atoms' orbitals, with high parallel spins, ends instead in a metal. That lies 7 meV per atom above the lowest state that a search of the orbitals finds, with both on a starting guess that a learned potential had relaxed and DFT hadn't."]}}